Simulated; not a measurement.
{"formula": "Ag2ZnSiSe4", "space_group": "I-4", "property": "point defect", "of": {"defect": "F on Se's site"}, "method": {"name": "r²SCAN supercell at one k-point, searched from several starting structures in PBEsol, corrected for its size, and set against HSE06's band edges", "program": "VASP 6.6.1, with our DFT code for the band edges and the permittivity, and pydefect 0.10.1 for the correction", "known_error": "Twenty donors' levels were 0.15 eV from measured ones on average, but the seven deeper than 0.1 eV were 0.4 off and the worst 1.4; formation energies were 0.5 eV off for Schottky and Frenkel pairs, nearly all in halides, and a like calculation of neutral oxygen vacancies was 0.8 eV off."}, "notes": ["Charges from +1 to −1 were calculated, in a supercell of 48 atoms whose images lie 10.9 Å apart. There, at one mean-value k-point, away from Γ, VASP relaxed eight defect structures with PBEsol, and then, with r²SCAN, the best at each charge that the defect held. A relaxation stops, often at its first step in the second functional, once it is predicted to gain under 4 meV more in the first or 8 meV in the second, and that gain is counted. One that runs out of steps may have up to 50 meV left. The size correction (after Kumagai and Oba) uses a static permittivity of 9.5 to 10.0 by axis.", "F₂ is taken as no richer than at 1000 K and 1 bar, and all else is at 0 K.", "Only the nearest neighbours are listed, so longer bonds may be left out.", "The remaining notes are on the crystal's structure and ground state.", "r²SCAN puts Cu's and Ag's filled d levels too high, so such a compound's gap is typically 0.6 to 1.1 eV too narrow, and can close."], "values": {"host_band_gap_eV": 1.97, "stable_charges": [1, -1], "transition_levels": [{"charges": "+1/-1", "above_valence_band_eV": 1.76, "below_conduction_band_eV": 0.21}], "formation_energy_with_fermi_level_at_valence_band_top_eV": {"+1": 0.32, "-1": 3.84}, "formation_energy_with_fermi_level_in_mid_gap_eV": 1.3, "growth_for_these_energies": {"favours_the_defect": "most", "chemical_potentials_from_elements_at_0_K_eV": {"F": -4.1, "Se": -0.54}, "in_equilibrium_with": ["the phases into which the crystal would decompose, in its place", "elemental Ag", "solid ZnSe from the Materials Project", "solid SiSe₂ (structure by analogy)", "solid SiF₄ from the Materials Project"]}}, "structure": {"cell": {"a": 5.981, "c": 10.79}, "sites": [["Ag", "2a", 0, 0, 0], ["Ag", "2c", 0, 0.5, 0.25], ["Zn", "2b", 0, 0, 0.5], ["Si", "2d", 0, 0.5, 0.75], ["Se", "8g", 0.2096, 0.2645, 0.6295]], "relaxed_in": "r²SCAN", "starting_structure": "a calculated one, made by putting other elements into a structure from the Materials Project or the Crystallography Open Database and relaxing it with the learned potential PET-OMat"}, "ground_state": {"method": "r²SCAN", "program": "our DFT code", "energy_above_hull_meV_per_atom": 6, "magnetic_order": "none"}, "notes_on_the_results": {"notes": ["Aligned by the mean electrostatic potential, HSE06's valence-band top lies 0.38 eV below r²SCAN's, and its conduction-band bottom 0.20 eV above r²SCAN's, whose gap is 1.38 eV with the supercell's settings. Unless it is said below, a deep level stays put while those edges move, so its depth changes by that edge's shift.", "The level (+1/−1) takes more than one electron at once (negative U), and there the charge 0 lies 0.19 eV higher by a hydrogen-like estimate.", "At a charge of +1, it has 1 Si at 1.61 Å, where Se had 1 Si at 2.29 Å, 1 Zn at 2.45 Å and 2 Ag at 2.64 to 2.69 Å (of which 2 Ag are now 3.73 to 3.97 Å away and 1 Zn is now 3.35 Å away), and lies 0.8 Å off the site, and 2 Ag atoms have moved 0.7 to 0.8 Å away from the defect's site. At a charge of −1, it has 1 Zn at 1.90 Å and 2 Ag at 2.33 to 2.60 Å, where Se had 1 Si at 2.29 Å, 1 Zn at 2.45 Å and 2 Ag at 2.64 to 2.69 Å (of which 1 Si is now 3.06 Å away), and lies 1.1 Å off the site, and one Ag atom has moved 1.2 Å towards the defect's site.", "These energies put the crystal 6 meV per atom above its competing phases of other formulas, which is within the functional's error, so it is taken as level with them, which narrows the chemical potentials' range or fixes them."]}, "run_times": {"this_property": ["Our DFT code, r²SCAN single point (8 atoms, 4×4×4 k-mesh): 10 s on 4 vCPUs (AMD EPYC).", "Our DFT code, HSE06 single point with band energies (8 atoms, 75 k-points, bands at 2 k-points): 57 s on 16 vCPUs (AMD EPYC).", "Our DFT code, r²SCAN single point with band energies (8 atoms, 5×5×5 k-mesh, bands at 4 k-points): 11 s on 4 vCPUs (AMD EPYC).", "Our DFT code, r²SCAN DFPT Γ-point phonons, permittivity and Born charges with their ground state (8 atoms, 128 k-points, further k-points of its own for the field's response): 70 s on 16 vCPUs (AMD EPYC).", "pydefect, finite-size charge corrections, 8 runs: 2 s each on 4 vCPUs, summing to 16 s.", "Its runs, timed or not, include those on the perfect crystal, and any on an element, but not those behind its hull of competing phases."]}}